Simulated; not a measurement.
{"formula": "PdPtCu4", "space_group": "Cmcm", "property": "relaxed structure and formation energy", "method": {"name": "r²SCAN", "program": "dft", "known_error": "On alloys and other crystals with few anions or none in our tests, it missed measured formation enthalpies by 0.05 eV per atom and volumes by 1.5% on average. Its competing phases and elements may have used any of our builds. Put on one zero, their energies agreed within 0.13 meV per atom in nine of ten, but about one magnetic run in fifty ended in another state."}, "notes": ["A learned potential took the relaxation's first steps, and DFT finished it. No distortion of lower symmetry was looked for, except any that an order of spins or orbitals brings, so the crystal may be unstable against one.", "The values with spin–orbit coupling rest on a further run, with no atom moved. All the others leave it out.", "The hull is built from a list of measured and predicted phases of these elements, in the same method. Most of those were relaxed by a learned potential and then loosely by DFT, which in a few left the potential's cell as it was.", "In our tests the cohesive energies of 22 transition metals missed by 0.4 eV per atom on average, and a compound carries its elements' errors in proportion.", "The states at the Fermi level are averaged over about 0.1 eV.", "A label such as Cu1 counts that element's sites, in the structure's order.", "The formation energy is relative to fcc Pd (ferromagnetic in r²SCAN, unlike the real metal; the moments lower that metal by about 10 meV per Pd atom), fcc Pt and fcc Cu.", "Our list of phases has no other structure of this formula, so none was compared."], "structure": {"cell": {"a": 3.797, "b": 11.32, "c": 7.128}, "sites": [["Pd", "4c", 0, 0.162, 0.25], ["Pt", "4c", 0, 0.8389, 0.25], ["Cu", "4a", 0, 0, 0], ["Cu", "4c", 0, 0.4995, 0.25], ["Cu", "8f", 0, 0.3362, -0.0004]], "relaxed_in": "r²SCAN", "before_relaxation": {"source": "a calculated one from the Alexandria database", "space_group": "Cmcm", "cell": {"a": 3.828, "b": 11.304, "c": 7.339}, "sites": [["Pd", "4c", 0, 0.1619, 0.25], ["Pt", "4c", 0, 0.8391, 0.25], ["Cu", "4a", 0, 0, 0], ["Cu", "4c", 0, 0.4995, 0.25], ["Cu", "8f", 0, 0.3357, 0.0001]]}}, "values": {"formation_energy_eV_per_atom": -0.135, "energy_above_hull_meV_per_atom": 12, "cohesive_energy_eV_per_atom": 4.36, "band_gap_eV": 0.0, "states_at_fermi_level_per_eV_per_atom": 0.3, "unenhanced_sommerfeld_coefficient_mJ_per_K2_per_mol_of_atoms": 0.72, "density_g_per_cm3": 12.05, "volume_Å3_per_atom": 12.76, "magnetic_order": "none", "formation_energy_with_spin_orbit_eV_per_atom": -0.129, "band_gap_with_spin_orbit_eV": 0.0, "states_at_fermi_level_with_spin_orbit_per_eV_per_atom": 0.33, "dimensions_of_bonding": 3, "is_polar": false, "nearest_neighbours_Å": {"Pt–Cu": 2.55, "Pd–Cu": 2.56, "Cu–Cu": 2.57}, "neighbours": {"Pd": "10 Cu at 2.56 to 2.66 Å and 2 Pt at 2.76 Å [cuboctahedron]", "Pt": "10 Cu at 2.55 to 2.66 Å and 2 Pd at 2.76 Å [cuboctahedron]", "Cu1": "2 Pt at 2.55 Å, 2 Pd at 2.56 Å and 8 Cu (4 at 2.60 and 4 at 2.65 Å) [cuboctahedron]", "Cu2": "8 Cu (4 at 2.57 and 4 at 2.60 Å), 2 Pt at 2.63 Å and 2 Pd at 2.64 Å [cuboctahedron]", "Cu3": "6 Cu (2 at 2.57, 2 at 2.65 and 2 at 2.72 Å), 3 Pd (2 at 2.60 and 1 at 2.66 Å) and 3 Pt (2 at 2.61 and 1 at 2.66 Å) [cuboctahedron]"}, "shortest_distances_of_other_pairs_Å": {"Pd–Pd": 3.8, "Pt–Pt": 3.8}, "lowest_mixture_of_other_formulas": [{"formula": "PtCu3", "space_group": "P4/mmm", "share_of_atoms": 0.667, "formation_energy_eV_per_atom": -0.16, "structure_is_by_analogy": true}, {"formula": "PdCu", "space_group": "Pm-3m", "share_of_atoms": 0.333, "formation_energy_eV_per_atom": -0.124, "structure_is_from": "the Materials Project"}], "energy_above_that_mixture_meV_per_atom": 12}, "notes_on_the_results": {"notes": ["The relaxed crystal is itself among the listed phases, one from Alexandria.", "No lower state came from starting with parallel or opposed spins."]}, "run_times": {"relaxation_and_ground_state": ["The learned potential PET-MAD, first guess at the structure, which DFT may not use (12 atoms): 14 s on 4 vCPUs (AMD EPYC).", "r²SCAN single point, 9 runs (12 atoms): from 11 s (240 k-points, light settings) to 27 s (240 k-points, spin-polarised, light settings) on 4 vCPUs (AMD EPYC), summing to 2.8 min.", "r²SCAN single point, 4 runs (24 atoms, spin-polarised, light settings): from 21 s to 34 s (both of those: 120 k-points) on 16 vCPUs (AMD EPYC), summing to 1.8 min.", "r²SCAN relaxation (12 atoms, 240 k-points, 5 steps): 17 s on 16 vCPUs (AMD EPYC).", "r²SCAN single point with band energies (12 atoms, 288 k-points, bands at 244 k-points): 17 s on 16 vCPUs (AMD EPYC).", "r²SCAN single point with density of states (12 atoms, 144 k-points, 1,152-point k-mesh for the density of states): 17 s on 16 vCPUs (AMD EPYC).", "r²SCAN+SOC single point with density of states (12 atoms, 144 k-points, 1,152-point k-mesh for the density of states): 52 s on 16 vCPUs (AMD EPYC).", "Together these used 68 vCPU-minutes."]}}